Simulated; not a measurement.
{"formula": "Zr9Ir7In14", "space_group": "Fm-3m", "property": "relaxed structure and formation energy", "method": {"name": "r²SCAN", "program": "dft", "known_error": "On alloys and other crystals with few anions or none in our tests, it missed measured formation enthalpies by 0.05 eV per atom and volumes by 1.5% on average. Its competing phases and elements may have used any of our builds. Put on one zero, their energies agreed within 0.13 meV per atom in nine of ten, but about one magnetic run in fifty ended in another state."}, "notes": ["A learned potential took the relaxation's first steps, and DFT finished it. No distortion of lower symmetry was looked for, except any that an order of spins or orbitals brings, so the crystal may be unstable against one.", "The values with spin–orbit coupling rest on a further run, with no atom moved and the spins started along c. All the others leave it out.", "The hull is built from a list of measured and predicted phases of these elements, in the same method. Most of those were relaxed by a learned potential and then loosely by DFT, which in a few left the potential's cell as it was.", "In our tests the cohesive energies of 22 transition metals missed by 0.4 eV per atom on average, and a compound carries its elements' errors in proportion.", "The states at the Fermi level are averaged over about 0.1 eV.", "A label such as Zr1 counts that element's sites, in the structure's order.", "The formation energy is relative to ω-Zr (lower in r²SCAN than its usual form), fcc Ir and tetragonal In.", "Our list of phases has no other structure of this formula, so none was compared."], "caution": "Some of these results are doubtful; see the notes after them.", "values": {"formation_energy_eV_per_atom": -0.619, "energy_above_hull_meV_per_atom": 6, "cohesive_energy_eV_per_atom": 5.11, "band_gap_eV": 0.0, "states_at_fermi_level_per_eV_per_atom": 0.27, "unenhanced_sommerfeld_coefficient_mJ_per_K2_per_mol_of_atoms": 0.63, "density_g_per_cm3": 9.99, "volume_Å3_per_atom": 20.91, "magnetic_order": "ferromagnetic", "kind_of_order_is_decided_in_this_method": true, "net_moment_μB_per_formula_unit": 0.35, "formation_energy_with_spin_orbit_eV_per_atom": -0.618, "band_gap_with_spin_orbit_eV": 0.0, "states_at_fermi_level_with_spin_orbit_per_eV_per_atom": 0.29, "dimensions_of_bonding": 3, "is_polar": false, "nearest_neighbours_Å": {"Zr–Ir": 2.73, "Ir–In": 2.76, "Zr–In": 2.95}, "neighbours": {"Zr1": "12 In at 3.31 Å", "Zr2": "4 Ir (3 at 2.73 and 1 at 2.93 Å), 7 In (1 at 2.95 and 6 at 3.30 Å) and 3 Zr at 3.39 Å", "Ir1": "8 Zr at 2.93 Å and 6 Ir at 3.00 Å", "Ir2": "4 Zr at 2.73 Å, 4 In at 2.76 Å and 1 Ir at 3.00 Å", "In1": "4 Zr at 2.95 Å and 12 In at 3.71 Å", "In2": "2 Ir at 2.76 Å, 7 In (1 at 3.00, 4 at 3.31 and 2 at 3.71 Å) and 5 Zr (4 at 3.30 and 1 at 3.31 Å)"}, "lowest_mixture_of_other_formulas": [{"formula": "Zr3Ir2In3", "space_group": "P-62m", "share_of_atoms": 0.794, "formation_energy_eV_per_atom": -0.732, "structure_is_from": "OQMD"}, {"formula": "Ir2In9", "space_group": "P2_1/c", "share_of_atoms": 0.191, "formation_energy_eV_per_atom": -0.212, "structure_is_by_analogy": true}, {"formula": "ZrIn6", "space_group": "P6_3/mmc", "share_of_atoms": 0.015, "formation_energy_eV_per_atom": -0.219, "structure_is_from": "our own calculations"}], "energy_above_that_mixture_meV_per_atom": 6}, "structure": {"cell": {"a": 13.59}, "sites": [["Zr", "4a", 0, 0, 0], ["Zr", "32f", 0.3753, 0.3753, 0.3753], ["Ir", "4b", 0.5, 0.5, 0.5], ["Ir", "24e", 0.2793, 0, 0], ["In", "8c", 0.25, 0.25, 0.25], ["In", "48h", 0, 0.172, 0.172]], "relaxed_in": "r²SCAN", "before_relaxation": {"source": "a guess, made by putting other elements into another crystal's structure, and relaxing or resizing it with learned potentials", "space_group": "Fm-3m", "cell": {"a": 13.559}, "sites": [["Zr", "4a", 0, 0, 0], ["Zr", "32f", 0.3754, 0.3754, 0.3754], ["Ir", "4b", 0.5, 0.5, 0.5], ["Ir", "24e", 0.2761, 0, 0], ["In", "8c", 0.25, 0.25, 0.25], ["In", "48h", 0, 0.1719, 0.1719]]}}, "notes_on_the_results": {"notes": ["The relaxed crystal is itself among the listed phases, one built by analogy with a form of Zr₉Co₇In₁₄.", "DFT often gives a metal weak moments that the real one lacks, so this one's may not be real."]}, "run_times": {"relaxation_and_ground_state": ["The learned potential PET-MAD, first guess at the structure, which DFT may not use (30 atoms): 7 s on 4 vCPUs (AMD EPYC).", "r²SCAN single point, 2 runs (30 atoms): 31 s (4×4×4 k-mesh, light settings) and 37 s (16 k-points, spin-polarised) on 4 vCPUs (Intel Xeon).", "r²SCAN single point, 10 runs (spin-polarised): from 24 s (30 atoms, 4×4×4 k-mesh, light settings) to 4.7 min (60 atoms, 108 k-points) on 16 vCPUs, summing to 17 min.", "r²SCAN relaxation, 2 runs (30 atoms, 4×4×4 k-mesh, spin-polarised, 6 steps): 16 to 36 s each on 16 vCPUs.", "r²SCAN single point with band energies (30 atoms, 6×6×6 k-mesh, bands at 32 k-points, spin-polarised): 71 s on 16 vCPUs (Intel Xeon).", "r²SCAN single point with density of states, 2 runs (30 atoms, 3×3×3 k-mesh, 6×6×6 k-mesh for the density of states, spin-polarised): 20 to 38 s each on 16 vCPUs (Intel Xeon).", "r²SCAN+SOC single point with density of states (30 atoms, 3×3×3 k-mesh, 6×6×6 k-mesh for the density of states): 56 s on 16 vCPUs (AMD EPYC).", "Together these used 5.8 vCPU-hours."]}}